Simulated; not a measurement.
{"formula": "MgTiPtZn", "space_group": "F-43m", "property": "Bader charges", "method": {"name": "r²SCAN, with Bader's analysis of the density", "program": "our DFT code", "known_error": "In our tests on over 100 crystals, our DFT code's and VASP's mean charges of an element differed by 0.01 e in the median, and by about 0.3 e at most, in perchlorates, where our DFT code's match a calculation with all the electrons."}, "notes": ["A Bader charge is not an oxidation state: in a salt it's usually smaller, and in an alloy it also counts how the atoms share the space.", "Our own script averages the atoms' charges, and gives any maximum of the density on a bond between two like atoms of a non-metal or metalloid to those atoms.", "Electrons between the atoms, as in an electride, count as an atom's unless the density has a maximum there.", "The values leave out spin–orbit coupling."], "structure": {"cell": {"a": 6.284}, "sites": [["Mg", "4a", 0, 0, 0], ["Ti", "4b", 0.5, 0.5, 0.5], ["Pt", "4c", 0.25, 0.25, 0.25], ["Zn", "4d", 0.75, 0.75, 0.75]], "relaxed_in": "r²SCAN", "starting_structure": "a calculated one from the Open Quantum Materials Database"}, "values": {"mean_charges_e": {"Mg": 1.6, "Ti": 1.41, "Pt": -2.46, "Zn": -0.55}, "mean_basin_volumes_Å3": {"Mg": 5.2, "Ti": 10.5, "Pt": 28.9, "Zn": 17.4}}, "ground_state": {"method": "r²SCAN", "program": "our DFT code", "energy_above_hull_meV_per_atom": 27, "magnetic_order": "none"}, "run_times": {"this_property": ["Our DFT code, r²SCAN single point with Bader charges (4 atoms, 15×15×15 k-mesh): 14 s on 4 vCPUs (AMD EPYC)."]}}